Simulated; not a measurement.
{"material": "amorphous Si₀.₇Er₀.₃O₁.₈₅ on 4H-SiC", "family": "amorphous insulators on GaN and silicon carbide", "design": {"channel": "4H-SiC", "host": "Si", "guest": "Er", "share": 0.3, "nitrogen": 0}, "what": "one periodic stack of amorphous Si₀.₇Er₀.₃O₁.₈₅ and 4H-SiC(0001), with two interfaces", "formula": "Er10C120H24O75Si144", "method": "Quenched from the melt with the learned potential PET-MAD, and partly relaxed in r²SCAN (our DFT code) with the channel's inner planes held. The barriers use this stack's line-up, HSE06 edges for the channel, and dielectric-dependent PBE0 edges for the vibrating glass. The channel is two mirrored halves, whose backs are capped with hydrogen and face each other across a gap.", "check_against_measurements": {"summary": "Barriers for holes were compared with 18 photoemission values from three groups, mostly of simple oxides on GaN. A change of insulator within one group's values was 0.63 eV off, against 1.03 eV for predicting no change, but among the metal oxides alone it was hardly better than predicting no change. Barriers for electrons failed the same check (1.6 eV off, no better than no change), and oxynitrides, the interface's own dipole and the other properties are unchecked.", "properties": {"barrier for holes": {"bar": "missed, with an error in a change of 0.63 eV, where 0.5 was allowed and predicting no change gives 1.03", "least_change_taken_as_resolved": "0.65 eV"}}, "failed": {"barrier for electrons": "an error in a change of 1.63 eV, against a bar of 0.50 and 1.60 for predicting no change"}}, "known_limit": "Against 12 measured cases on GaN and SiC, ten of this method's conduction edges were within about 0.8 eV, as often high as low. MgO's was about 3 eV too low, and that of an oxide of Al and Ti 1.5 eV too high. So a change in the barrier for electrons between insulators was no better than predicting none. Where our DFT code holds a lanthanide's 4f shell in the core, it uses pslibrary's PAW files with an added f projector. That projector was set by agreement with VASP, so a repeat in VASP isn't wholly independent.", "caveats": ["The learned potential treated Er as Y. DFT has Er with its 4f shell in the core, so the edges leave out any 4f levels.", "By our own rule, a cell is partly crystallised if its cations' strongest Bragg peak is over half a perfect crystal's. Glassy ones have 0.15 to 0.4 of it, and some lie between.", "The hybrid's gaps of these glasses can miss those of real films by about 2 eV either way. Silica's is 9.9 eV against a measured 8.9 (Afanas'ev and Stesmans, 2000), and MgO's barriers on GaN are 2.3 eV for holes and 0.1 for electrons, against a measured 1.2 and 2.8 (Supardan and colleagues, 2019)."], "against_photoemission": "This very pair wasn't compared. In the check's SiO₂ on 4H-SiC, the insulator's conduction edge over the channel's valence edge is 0.13 eV above one group's measured value, and the barrier for holes is 0.88 eV above one group's measured value. This design may miss by another amount.", "quench_ps": 13.8, "partly_crystallised": false, "strongest_bragg_peak_of_the_cations": 0.202, "barriers_ev": {"electrons": 2.343, "holes": 2.416}, "r2scan_gap_at_one_k_point_ev": 2.521, "largest_force_left_ev_angstrom": 0.061, "structure_from_learned_potential": {"lattice_angstrom": [[9.228, 5.328, 0.0], [-9.228, 5.328, 0.0], [0.0, 0.0, 44.429]], "sites_fractional": [["Si", 0.0025, 0.5044, 0.616], ["Si", 0.1671, 0.8375, 0.6156], ["Si", 0.9998, 0.0024, 0.6159], ["Si", 0.1636, 0.3295, 0.615], ["Si", 0.3295, 0.6587, 0.6156], ["Si", 0.3341, 0.1687, 0.6181], ["Si", 0.5035, 0.5005, 0.6165], ["Si", 0.6667, 0.8289, 0.6167], ["Si", 0.4905, 0.9907, 0.6183], ["Si", 0.6657, 0.3317, 0.6185], ["Si", 0.8318, 0.6653, 0.6155], ["Si", 0.8304, 0.1665, 0.6157], ["C", 0.1686, 0.6702, 0.6018], ["C", 0.3338, 0.0023, 0.6025], ["C", 0.167, 0.1652, 0.602], ["C", 0.3329, 0.4948, 0.6025], ["C", 0.4985, 0.829, 0.6039], ["C", 0.5005, 0.333, 0.6032], ["C", 0.6665, 0.6658, 0.601], ["C", 0.8314, 0.9991, 0.6027], ["C", 0.6608, 0.1608, 0.6043], ["C", 0.8328, 0.4984, 0.603], ["C", 0.9989, 0.8344, 0.603], ["C", 0.998, 0.3339, 0.602], ["Si", 0.1671, 0.6676, 0.5597], ["Si", 0.334, 0.0009, 0.5602], ["Si", 0.1671, 0.1664, 0.5598], ["Si", 0.3334, 0.4988, 0.5599], ["Si", 0.4998, 0.8329, 0.5605], ["Si", 0.5, 0.3332, 0.5606], ["Si", 0.6664, 0.6663, 0.5595], ["Si", 0.8328, 0.9996, 0.56], ["Si", 0.6649, 0.1653, 0.5607], ["Si", 0.8328, 0.4993, 0.5603], ["Si", 0.9998, 0.8338, 0.56], ["Si", 0.9995, 0.3335, 0.5597], ["C", 0.1667, 0.5, 0.5461], ["C", 0.3333, 0.8333, 0.5461], ["C", 0.1667, 1.0, 0.5461], ["C", 0.3333, 0.3333, 0.5461], ["C", 0.5, 0.6667, 0.5461], ["C", 0.5, 0.1667, 0.5461], ["C", 0.6667, 0.5, 0.5461], ["C", 0.8333, 0.8333, 0.5461], ["C", 0.6667, 1.0, 0.5461], ["C", 0.8333, 0.3333, 0.5461], ["C", 0.0, 0.6667, 0.5461], ["C", 0.0, 0.1667, 0.5461], ["Si", 0.1667, 0.5, 0.5035], ["Si", 0.3333, 0.8333, 0.5035], ["Si", 0.1667, 1.0, 0.5035], ["Si", 0.3333, 0.3333, 0.5035], ["Si", 0.5, 0.6667, 0.5035], ["Si", 0.5, 0.1667, 0.5035], ["Si", 0.6667, 0.5, 0.5035], ["Si", 0.8333, 0.8333, 0.5035], ["Si", 0.6667, 1.0, 0.5035], ["Si", 0.8333, 0.3333, 0.5035], ["Si", 0.0, 0.6667, 0.5035], ["Si", 0.0, 0.1667, 0.5035], ["C", 0.1667, 0.6667, 0.4893], ["C", 0.3333, 0.0, 0.4893], ["C", 0.1667, 0.1667, 0.4893], ["C", 0.3333, 0.5, 0.4893], ["C", 0.5, 0.8333, 0.4893], ["C", 0.5, 0.3333, 0.4893], ["C", 0.6667, 0.6667, 0.4893], ["C", 0.8333, 0.0, 0.4893], ["C", 0.6667, 0.1667, 0.4893], ["C", 0.8333, 0.5, 0.4893], ["C", 0.0, 0.8333, 0.4893], ["C", 0.0, 0.3333, 0.4893], ["Si", 0.1667, 0.6667, 0.4468], ["Si", 0.3333, 0.0, 0.4468], ["Si", 0.1667, 0.1667, 0.4468], ["Si", 0.3333, 0.5, 0.4468], ["Si", 0.5, 0.8333, 0.4468], ["Si", 0.5, 0.3333, 0.4468], ["Si", 0.6667, 0.6667, 0.4468], ["Si", 0.8333, 0.0, 0.4468], ["Si", 0.6667, 0.1667, 0.4468], ["Si", 0.8333, 0.5, 0.4468], ["Si", 0.0, 0.8333, 0.4468], ["Si", 0.0, 0.3333, 0.4468], ["C", 1.0, 0.5, 0.4327], ["C", 0.1667, 0.8333, 0.4327], ["C", 0.0, 0.0, 0.4327], ["C", 0.1667, 0.3333, 0.4327], ["C", 0.3333, 0.6667, 0.4327], ["C", 0.3333, 0.1667, 0.4327], ["C", 0.5, 0.5, 0.4327], ["C", 0.6667, 0.8333, 0.4327], ["C", 0.5, 1.0, 0.4327], ["C", 0.6667, 0.3333, 0.4327], ["C", 0.8333, 0.6667, 0.4327], ["C", 0.8333, 0.1667, 0.4327], ["Si", 1.0, 0.5, 0.3901], ["Si", 0.1667, 0.8333, 0.3901], ["Si", 0.0, 0.0, 0.3901], ["Si", 0.1667, 0.3333, 0.3901], ["Si", 0.3333, 0.6667, 0.3901], ["Si", 0.3333, 0.1667, 0.3901], ["Si", 0.5, 0.5, 0.3901], ["Si", 0.6667, 0.8333, 0.3901], ["Si", 0.5, 1.0, 0.3901], ["Si", 0.6667, 0.3333, 0.3901], ["Si", 0.8333, 0.6667, 0.3901], ["Si", 0.8333, 0.1667, 0.3901], ["C", 0.1667, 0.6667, 0.3759], ["C", 0.3333, 0.0, 0.3759], ["C", 0.1667, 0.1667, 0.3759], ["C", 0.3333, 0.5, 0.3759], ["C", 0.5, 0.8333, 0.3759], ["C", 0.5, 0.3333, 0.3759], ["C", 0.6667, 0.6667, 0.3759], ["C", 0.8333, 0.0, 0.3759], ["C", 0.6667, 0.1667, 0.3759], ["C", 0.8333, 0.5, 0.3759], ["C", 0.0, 0.8333, 0.3759], ["C", 0.0, 0.3333, 0.3759], ["H", 0.1667, 0.6667, 0.3518], ["H", 0.3333, 0.0, 0.3518], ["H", 0.1667, 0.1667, 0.3518], ["H", 0.3333, 0.5, 0.3518], ["H", 0.5, 0.8333, 0.3518], ["H", 0.5, 0.3333, 0.3518], ["H", 0.6667, 0.6667, 0.3518], ["H", 0.8333, 0.0, 0.3518], ["H", 0.6667, 0.1667, 0.3518], ["H", 0.8333, 0.5, 0.3518], ["H", 0.0, 0.8333, 0.3518], ["H", 0.0, 0.3333, 0.3518], ["Si", 0.0001, 0.5063, 0.0001], ["Si", 0.1649, 0.838, 0.0007], ["Si", 0.0001, 0.0022, 0.0013], ["Si", 0.1588, 0.3314, 0.9992], ["Si", 0.333, 0.6721, 0.0002], ["Si", 0.3317, 0.1732, 0.0013], ["Si", 0.4988, 0.5056, 0.0019], ["Si", 0.6673, 0.8407, 0.9963], ["Si", 0.4974, 0.0067, 0.9986], ["Si", 0.659, 0.3392, 0.998], ["Si", 0.8362, 0.6766, 0.9986], ["Si", 0.8325, 0.1718, 0.0005], ["C", 0.1667, 0.6719, 0.0143], ["C", 0.3322, 0.0046, 0.0138], ["C", 0.1645, 0.1701, 0.0146], ["C", 0.3279, 0.5013, 0.0133], ["C", 0.5009, 0.8401, 0.0127], ["C", 0.4984, 0.338, 0.0157], ["C", 0.6677, 0.6742, 0.0128], ["C", 0.8325, 0.0039, 0.0135], ["C", 0.6644, 0.1728, 0.0124], ["C", 0.83, 0.5042, 0.012], ["C", 0.9996, 0.8364, 0.0156], ["C", 0.9983, 0.3383, 0.0144], ["Si", 0.1667, 0.6675, 0.0567], ["Si", 0.3333, 0.0006, 0.0566], ["Si", 0.1663, 0.1674, 0.057], ["Si", 0.3318, 0.4998, 0.0564], ["Si", 0.5007, 0.8349, 0.0559], ["Si", 0.5002, 0.3341, 0.0573], ["Si", 0.6675, 0.6688, 0.056], ["Si", 0.8327, 0.0, 0.0563], ["Si", 0.666, 0.1679, 0.056], ["Si", 0.8322, 0.5006, 0.0559], ["Si", 0.9997, 0.8334, 0.0572], ["Si", 1.0, 0.3342, 0.0568], ["C", 0.1667, 0.5, 0.0707], ["C", 0.3333, 0.8333, 0.0707], ["C", 0.1667, 1.0, 0.0707], ["C", 0.3333, 0.3333, 0.0707], ["C", 0.5, 0.6667, 0.0707], ["C", 0.5, 0.1667, 0.0707], ["C", 0.6667, 0.5, 0.0707], ["C", 0.8333, 0.8333, 0.0707], ["C", 0.6667, 1.0, 0.0707], ["C", 0.8333, 0.3333, 0.0707], ["C", 0.0, 0.6667, 0.0707], ["C", 0.0, 0.1667, 0.0707], ["Si", 0.1667, 0.5, 0.1133], ["Si", 0.3333, 0.8333, 0.1133], ["Si", 0.1667, 1.0, 0.1133], ["Si", 0.3333, 0.3333, 0.1133], ["Si", 0.5, 0.6667, 0.1133], ["Si", 0.5, 0.1667, 0.1133], ["Si", 0.6667, 0.5, 0.1133], ["Si", 0.8333, 0.8333, 0.1133], ["Si", 0.6667, 1.0, 0.1133], ["Si", 0.8333, 0.3333, 0.1133], ["Si", 0.0, 0.6667, 0.1133], ["Si", 0.0, 0.1667, 0.1133], ["C", 0.1667, 0.6667, 0.1275], ["C", 0.3333, 0.0, 0.1275], ["C", 0.1667, 0.1667, 0.1275], ["C", 0.3333, 0.5, 0.1275], ["C", 0.5, 0.8333, 0.1275], ["C", 0.5, 0.3333, 0.1275], ["C", 0.6667, 0.6667, 0.1275], ["C", 0.8333, 0.0, 0.1275], ["C", 0.6667, 0.1667, 0.1275], ["C", 0.8333, 0.5, 0.1275], ["C", 0.0, 0.8333, 0.1275], ["C", 0.0, 0.3333, 0.1275], ["Si", 0.1667, 0.6667, 0.17], ["Si", 0.3333, 0.0, 0.17], ["Si", 0.1667, 0.1667, 0.17], ["Si", 0.3333, 0.5, 0.17], ["Si", 0.5, 0.8333, 0.17], ["Si", 0.5, 0.3333, 0.17], ["Si", 0.6667, 0.6667, 0.17], ["Si", 0.8333, 0.0, 0.17], ["Si", 0.6667, 0.1667, 0.17], ["Si", 0.8333, 0.5, 0.17], ["Si", 0.0, 0.8333, 0.17], ["Si", 0.0, 0.3333, 0.17], ["C", 1.0, 0.5, 0.1841], ["C", 0.1667, 0.8333, 0.1841], ["C", 0.0, 0.0, 0.1841], ["C", 0.1667, 0.3333, 0.1841], ["C", 0.3333, 0.6667, 0.1841], ["C", 0.3333, 0.1667, 0.1841], ["C", 0.5, 0.5, 0.1841], ["C", 0.6667, 0.8333, 0.1841], ["C", 0.5, 1.0, 0.1841], ["C", 0.6667, 0.3333, 0.1841], ["C", 0.8333, 0.6667, 0.1841], ["C", 0.8333, 0.1667, 0.1841], ["Si", 1.0, 0.5, 0.2267], ["Si", 0.1667, 0.8333, 0.2267], ["Si", 0.0, 0.0, 0.2267], ["Si", 0.1667, 0.3333, 0.2267], ["Si", 0.3333, 0.6667, 0.2267], ["Si", 0.3333, 0.1667, 0.2267], ["Si", 0.5, 0.5, 0.2267], ["Si", 0.6667, 0.8333, 0.2267], ["Si", 0.5, 1.0, 0.2267], ["Si", 0.6667, 0.3333, 0.2267], ["Si", 0.8333, 0.6667, 0.2267], ["Si", 0.8333, 0.1667, 0.2267], ["C", 0.1667, 0.6667, 0.2409], ["C", 0.3333, 0.0, 0.2409], ["C", 0.1667, 0.1667, 0.2409], ["C", 0.3333, 0.5, 0.2409], ["C", 0.5, 0.8333, 0.2409], ["C", 0.5, 0.3333, 0.2409], ["C", 0.6667, 0.6667, 0.2409], ["C", 0.8333, 0.0, 0.2409], ["C", 0.6667, 0.1667, 0.2409], ["C", 0.8333, 0.5, 0.2409], ["C", 0.0, 0.8333, 0.2409], ["C", 0.0, 0.3333, 0.2409], ["H", 0.1667, 0.6667, 0.265], ["H", 0.3333, 0.0, 0.265], ["H", 0.1667, 0.1667, 0.265], ["H", 0.3333, 0.5, 0.265], ["H", 0.5, 0.8333, 0.265], ["H", 0.5, 0.3333, 0.265], ["H", 0.6667, 0.6667, 0.265], ["H", 0.8333, 0.0, 0.265], ["H", 0.6667, 0.1667, 0.265], ["H", 0.8333, 0.5, 0.265], ["H", 0.0, 0.8333, 0.265], ["H", 0.0, 0.3333, 0.265], ["O", 0.0105, 0.5159, 0.9639], ["O", 0.4836, 0.8732, 0.7389], ["O", 0.6719, 0.8508, 0.96], ["O", 0.5032, 0.5204, 0.8688], ["O", 0.4343, 0.4614, 0.7644], ["O", 0.8087, 0.8186, 0.8845], ["O", 0.3339, 0.6769, 0.9639], ["Si", 0.696, 0.1627, 0.8749], ["Er", 0.007, 0.2512, 0.8722], ["O", 0.6643, 0.3248, 0.6544], ["Si", 0.3862, 0.4603, 0.8963], ["Si", 0.4522, 0.3317, 0.7478], ["Si", 0.7417, 0.5861, 0.7291], ["O", 0.0105, 0.9912, 0.9646], ["O", 0.07, 0.0429, 0.8633], ["O", 0.2244, 0.3773, 0.8848], ["O", 0.783, 0.0201, 0.7368], ["O", 0.7324, 0.3038, 0.8102], ["O", 0.0628, 0.8638, 0.7835], ["O", 0.819, 0.6702, 0.6521], ["O", 0.3532, 0.8429, 0.7934], ["Si", 0.572, 0.6087, 0.7798], ["O", 0.3511, 0.2597, 0.7184], ["Si", 0.6354, 0.0272, 0.7447], ["O", 0.4936, 0.4923, 0.9653], ["O", 0.1829, 0.634, 0.9152], ["O", 0.2647, 0.6102, 0.7584], ["Si", 0.0159, 0.8536, 0.9492], ["Si", 0.0329, 0.9949, 0.7858], ["O", 0.7149, 0.6496, 0.7603], ["Si", 0.3036, 0.881, 0.6762], ["O", 0.9559, 0.5387, 0.8362], ["O", 0.6717, 0.8082, 0.6537], ["O", 0.8421, 0.1789, 0.9638], ["O", 0.652, 0.1055, 0.9105], ["O", 0.1385, 0.3084, 0.652], ["O", 0.4247, 0.6101, 0.9144], ["Si", 0.4886, 0.0213, 0.9258], ["O", 0.4553, 0.9592, 0.6555], ["Er", 0.6942, 0.9356, 0.8183], ["Er", 0.8101, 0.5302, 0.8711], ["O", 0.1732, 0.8571, 0.6526], ["O", 0.0033, 0.0307, 0.6534], ["O", 0.0131, 0.4986, 0.786], ["O", 0.424, 0.3558, 0.9168], ["O", 0.3512, 0.2159, 0.8575], ["O", 0.2644, 0.9842, 0.83], ["O", 0.3431, 0.1962, 0.9647], ["Si", 0.9531, 0.1358, 0.7373], ["O", 0.9891, 0.3057, 0.8229], ["O", 0.835, 0.3185, 0.8716], ["Si", 0.4661, 0.1986, 0.8789], ["O", 0.6242, 0.3414, 0.961], ["O", 0.8796, 0.9555, 0.7992], ["O", 0.893, 0.5963, 0.7248], ["Si", 0.3996, 0.7659, 0.7677], ["O", 0.0063, 0.1506, 0.7012], ["Er", 0.1205, 0.7551, 0.816], ["Si", 0.9805, 0.232, 0.9414], ["O", 0.3316, 0.1708, 0.6548], ["O", 0.9965, 0.3626, 0.9193], ["O", 0.6114, 0.4122, 0.7295], ["O", 0.9989, 0.7725, 0.8574], ["Si", 0.4756, 0.345, 0.9504], ["O", 0.0445, 0.8848, 0.9139], ["O", 0.9113, 0.5631, 0.9126], ["Si", 0.1678, 0.5707, 0.6739], ["O", 0.53, 0.5238, 0.6533], ["O", 0.6388, 0.0461, 0.7815], ["O", 0.9358, 0.1078, 0.916], ["O", 0.009, 0.2921, 0.7512], ["O", 0.8467, 0.1671, 0.6532], ["Si", 0.9787, 0.8776, 0.8801], ["O", 0.3279, 0.5146, 0.8235], ["O", 0.5996, 0.5876, 0.8147], ["O", 0.3096, 0.6284, 0.6518], ["Er", 0.1735, 0.4005, 0.7904], ["O", 0.867, 0.7101, 0.962], ["Si", 0.6762, 0.6656, 0.667], ["O", 0.6119, 0.3417, 0.8852], ["Er", 0.186, 0.0847, 0.6943], ["O", 0.3998, 0.0856, 0.9079], ["O", 0.535, 0.7398, 0.7801], ["O", 0.1524, 0.8429, 0.9636], ["Er", 0.5008, 0.1155, 0.8047], ["O", 0.1568, 0.1385, 0.8079], ["Si", 0.485, 0.5995, 0.8392], ["Si", 0.2077, 0.0915, 0.8398], ["O", 0.4466, 0.856, 0.9163], ["O", 0.1152, 0.4506, 0.6988], ["Er", 0.5394, 0.2228, 0.6933], ["O", 0.753, 0.0544, 0.8628], ["O", 0.0263, 0.5262, 0.6521], ["O", 0.3272, 0.9991, 0.701], ["O", 0.2259, 0.7241, 0.6929], ["Er", 0.0427, 0.5215, 0.7371], ["Si", 0.9047, 0.3982, 0.8144], ["Si", 0.02, 0.5236, 0.9276], ["O", 0.1284, 0.304, 0.9623], ["Er", 0.7094, 0.9085, 0.9123], ["O", 0.0493, 0.0659, 0.751], ["Si", 0.9906, 0.1736, 0.6659], ["Si", 0.3418, 0.6887, 0.928], ["O", 0.5408, 0.7661, 0.8459], ["O", 0.6922, 0.6608, 0.7026], ["O", 0.4391, 0.2167, 0.7719], ["O", 0.4909, 0.0231, 0.9618], ["O", 0.5388, 0.1143, 0.8574], ["O", 0.639, 0.1509, 0.724]]}, "structure_after_r2scan": {"lattice_angstrom": [[9.228, 5.328, 0.0], [-9.228, 5.328, 0.0], [0.0, 0.0, 44.429]], "sites_fractional": [["Si", 0.0028, 0.5027, 0.6165], ["Si", 0.1675, 0.8357, 0.6159], ["Si", 0.0004, 0.0002, 0.6159], ["Si", 0.1638, 0.3274, 0.6156], ["Si", 0.3293, 0.6565, 0.616], ["Si", 0.3352, 0.1672, 0.6181], ["Si", 0.5036, 0.4987, 0.6166], ["Si", 0.6669, 0.8268, 0.6173], ["Si", 0.4915, 0.9892, 0.6183], ["Si", 0.6655, 0.3291, 0.6193], ["Si", 0.8324, 0.6636, 0.6157], ["Si", 0.8315, 0.1646, 0.6165], ["C", 0.1685, 0.6685, 0.6021], ["C", 0.3342, 0.0004, 0.6026], ["C", 0.1676, 0.1638, 0.6022], ["C", 0.333, 0.4932, 0.6027], ["C", 0.4987, 0.8271, 0.6042], ["C", 0.5012, 0.3317, 0.6034], ["C", 0.667, 0.6645, 0.6012], ["C", 0.8316, 0.9972, 0.603], ["C", 0.6619, 0.1594, 0.6047], ["C", 0.833, 0.4965, 0.6035], ["C", 0.9995, 0.8327, 0.6031], ["C", 0.9985, 0.3326, 0.6025], ["Si", 0.1671, 0.6674, 0.5599], ["Si", 0.334, 0.0006, 0.5603], ["Si", 0.1674, 0.1662, 0.56], ["Si", 0.3334, 0.4983, 0.5601], ["Si", 0.4999, 0.8324, 0.5607], ["Si", 0.5003, 0.333, 0.5607], ["Si", 0.6665, 0.6661, 0.5596], ["Si", 0.8327, 0.9992, 0.5602], ["Si", 0.6652, 0.165, 0.561], ["Si", 0.8327, 0.4988, 0.5606], ["Si", 1.0, 0.8335, 0.5601], ["Si", 0.9995, 0.3333, 0.5601], ["C", 0.1667, 0.5, 0.5461], ["C", 0.3333, 0.8333, 0.5461], ["C", 0.1667, 1.0, 0.5461], ["C", 0.3333, 0.3333, 0.5461], ["C", 0.5, 0.6667, 0.5461], ["C", 0.5, 0.1667, 0.5461], ["C", 0.6667, 0.5, 0.5461], ["C", 0.8333, 0.8333, 0.5461], ["C", 0.6667, 1.0, 0.5461], ["C", 0.8333, 0.3333, 0.5461], ["C", 0.0, 0.6667, 0.5461], ["C", 0.0, 0.1667, 0.5461], ["Si", 0.1667, 0.5, 0.5035], ["Si", 0.3333, 0.8333, 0.5035], ["Si", 0.1667, 1.0, 0.5035], ["Si", 0.3333, 0.3333, 0.5035], ["Si", 0.5, 0.6667, 0.5035], ["Si", 0.5, 0.1667, 0.5035], ["Si", 0.6667, 0.5, 0.5035], ["Si", 0.8333, 0.8333, 0.5035], ["Si", 0.6667, 1.0, 0.5035], ["Si", 0.8333, 0.3333, 0.5035], ["Si", 0.0, 0.6667, 0.5035], ["Si", 0.0, 0.1667, 0.5035], ["C", 0.1667, 0.6667, 0.4893], ["C", 0.3333, 0.0, 0.4893], ["C", 0.1667, 0.1667, 0.4893], ["C", 0.3333, 0.5, 0.4893], ["C", 0.5, 0.8333, 0.4893], ["C", 0.5, 0.3333, 0.4893], ["C", 0.6667, 0.6667, 0.4893], ["C", 0.8333, 0.0, 0.4893], ["C", 0.6667, 0.1667, 0.4893], ["C", 0.8333, 0.5, 0.4893], ["C", 0.0, 0.8333, 0.4893], ["C", 0.0, 0.3333, 0.4893], ["Si", 0.1667, 0.6667, 0.4468], ["Si", 0.3333, 0.0, 0.4468], ["Si", 0.1667, 0.1667, 0.4468], ["Si", 0.3333, 0.5, 0.4468], ["Si", 0.5, 0.8333, 0.4468], ["Si", 0.5, 0.3333, 0.4468], ["Si", 0.6667, 0.6667, 0.4468], ["Si", 0.8333, 0.0, 0.4468], ["Si", 0.6667, 0.1667, 0.4468], ["Si", 0.8333, 0.5, 0.4468], ["Si", 0.0, 0.8333, 0.4468], ["Si", 0.0, 0.3333, 0.4468], ["C", 1.0, 0.5, 0.4327], ["C", 0.1667, 0.8333, 0.4327], ["C", 0.0, 0.0, 0.4327], ["C", 0.1667, 0.3333, 0.4327], ["C", 0.3333, 0.6667, 0.4327], ["C", 0.3333, 0.1667, 0.4327], ["C", 0.5, 0.5, 0.4327], ["C", 0.6667, 0.8333, 0.4327], ["C", 0.5, 1.0, 0.4327], ["C", 0.6667, 0.3333, 0.4327], ["C", 0.8333, 0.6667, 0.4327], ["C", 0.8333, 0.1667, 0.4327], ["Si", 1.0, 0.5, 0.3901], ["Si", 0.1667, 0.8333, 0.3901], ["Si", 0.0, 0.0, 0.3901], ["Si", 0.1667, 0.3333, 0.3901], ["Si", 0.3333, 0.6667, 0.3901], ["Si", 0.3333, 0.1667, 0.3901], ["Si", 0.5, 0.5, 0.3901], ["Si", 0.6667, 0.8333, 0.3901], ["Si", 0.5, 1.0, 0.3901], ["Si", 0.6667, 0.3333, 0.3901], ["Si", 0.8333, 0.6667, 0.3901], ["Si", 0.8333, 0.1667, 0.3901], ["C", 0.1667, 0.6667, 0.3759], ["C", 0.3333, 0.0, 0.3759], ["C", 0.1667, 0.1667, 0.3759], ["C", 0.3333, 0.5, 0.3759], ["C", 0.5, 0.8333, 0.3759], ["C", 0.5, 0.3333, 0.3759], ["C", 0.6667, 0.6667, 0.3759], ["C", 0.8333, 0.0, 0.3759], ["C", 0.6667, 0.1667, 0.3759], ["C", 0.8333, 0.5, 0.3759], ["C", 0.0, 0.8333, 0.3759], ["C", 0.0, 0.3333, 0.3759], ["H", 0.1667, 0.6667, 0.3518], ["H", 0.3333, 0.0, 0.3518], ["H", 0.1667, 0.1667, 0.3518], ["H", 0.3333, 0.5, 0.3518], ["H", 0.5, 0.8333, 0.3518], ["H", 0.5, 0.3333, 0.3518], ["H", 0.6667, 0.6667, 0.3518], ["H", 0.8333, 0.0, 0.3518], ["H", 0.6667, 0.1667, 0.3518], ["H", 0.8333, 0.5, 0.3518], ["H", 0.0, 0.8333, 0.3518], ["H", 0.0, 0.3333, 0.3518], ["Si", 0.0014, 0.5037, 0.0001], ["Si", 0.166, 0.8355, 0.0011], ["Si", 0.0012, 0.9996, 0.0014], ["Si", 0.1606, 0.3291, 0.9998], ["Si", 0.3341, 0.6685, 0.0002], ["Si", 0.3332, 0.1707, 0.0013], ["Si", 0.4995, 0.5025, 0.0016], ["Si", 0.6687, 0.8385, 0.9965], ["Si", 0.4978, 0.0027, 0.9988], ["Si", 0.6615, 0.3364, 0.9987], ["Si", 0.8368, 0.6733, 0.9991], ["Si", 0.8345, 0.1698, 0.0005], ["C", 0.168, 0.6694, 0.0141], ["C", 0.3334, 0.0026, 0.0138], ["C", 0.1659, 0.1675, 0.0147], ["C", 0.3297, 0.4991, 0.0135], ["C", 0.5012, 0.837, 0.0127], ["C", 0.4998, 0.3358, 0.0158], ["C", 0.6681, 0.6713, 0.0127], ["C", 0.834, 0.0022, 0.0136], ["C", 0.6655, 0.1695, 0.0124], ["C", 0.8319, 0.502, 0.0123], ["C", 0.0003, 0.8341, 0.0158], ["C", 0.9995, 0.3366, 0.0145], ["Si", 0.1669, 0.6671, 0.0566], ["Si", 0.3333, 0.0002, 0.0566], ["Si", 0.1665, 0.1668, 0.0569], ["Si", 0.332, 0.4993, 0.0564], ["Si", 0.5007, 0.8343, 0.0558], ["Si", 0.5002, 0.3336, 0.0572], ["Si", 0.6675, 0.6682, 0.0559], ["Si", 0.833, 0.9998, 0.0562], ["Si", 0.6662, 0.1672, 0.056], ["Si", 0.8325, 0.5002, 0.0559], ["Si", 0.9997, 0.8331, 0.0573], ["Si", 0.0001, 0.3339, 0.0567], ["C", 0.1667, 0.5, 0.0707], ["C", 0.3333, 0.8333, 0.0707], ["C", 0.1667, 1.0, 0.0707], ["C", 0.3333, 0.3333, 0.0707], ["C", 0.5, 0.6667, 0.0707], ["C", 0.5, 0.1667, 0.0707], ["C", 0.6667, 0.5, 0.0707], ["C", 0.8333, 0.8333, 0.0707], ["C", 0.6667, 1.0, 0.0707], ["C", 0.8333, 0.3333, 0.0707], ["C", 0.0, 0.6667, 0.0707], ["C", 0.0, 0.1667, 0.0707], ["Si", 0.1667, 0.5, 0.1133], ["Si", 0.3333, 0.8333, 0.1133], ["Si", 0.1667, 1.0, 0.1133], ["Si", 0.3333, 0.3333, 0.1133], ["Si", 0.5, 0.6667, 0.1133], ["Si", 0.5, 0.1667, 0.1133], ["Si", 0.6667, 0.5, 0.1133], ["Si", 0.8333, 0.8333, 0.1133], ["Si", 0.6667, 1.0, 0.1133], ["Si", 0.8333, 0.3333, 0.1133], ["Si", 0.0, 0.6667, 0.1133], ["Si", 0.0, 0.1667, 0.1133], ["C", 0.1667, 0.6667, 0.1275], ["C", 0.3333, 0.0, 0.1275], ["C", 0.1667, 0.1667, 0.1275], ["C", 0.3333, 0.5, 0.1275], ["C", 0.5, 0.8333, 0.1275], ["C", 0.5, 0.3333, 0.1275], ["C", 0.6667, 0.6667, 0.1275], ["C", 0.8333, 0.0, 0.1275], ["C", 0.6667, 0.1667, 0.1275], ["C", 0.8333, 0.5, 0.1275], ["C", 0.0, 0.8333, 0.1275], ["C", 0.0, 0.3333, 0.1275], ["Si", 0.1667, 0.6667, 0.17], ["Si", 0.3333, 0.0, 0.17], ["Si", 0.1667, 0.1667, 0.17], ["Si", 0.3333, 0.5, 0.17], ["Si", 0.5, 0.8333, 0.17], ["Si", 0.5, 0.3333, 0.17], ["Si", 0.6667, 0.6667, 0.17], ["Si", 0.8333, 0.0, 0.17], ["Si", 0.6667, 0.1667, 0.17], ["Si", 0.8333, 0.5, 0.17], ["Si", 0.0, 0.8333, 0.17], ["Si", 0.0, 0.3333, 0.17], ["C", 1.0, 0.5, 0.1841], ["C", 0.1667, 0.8333, 0.1841], ["C", 0.0, 0.0, 0.1841], ["C", 0.1667, 0.3333, 0.1841], ["C", 0.3333, 0.6667, 0.1841], ["C", 0.3333, 0.1667, 0.1841], ["C", 0.5, 0.5, 0.1841], ["C", 0.6667, 0.8333, 0.1841], ["C", 0.5, 1.0, 0.1841], ["C", 0.6667, 0.3333, 0.1841], ["C", 0.8333, 0.6667, 0.1841], ["C", 0.8333, 0.1667, 0.1841], ["Si", 1.0, 0.5, 0.2267], ["Si", 0.1667, 0.8333, 0.2267], ["Si", 0.0, 0.0, 0.2267], ["Si", 0.1667, 0.3333, 0.2267], ["Si", 0.3333, 0.6667, 0.2267], ["Si", 0.3333, 0.1667, 0.2267], ["Si", 0.5, 0.5, 0.2267], ["Si", 0.6667, 0.8333, 0.2267], ["Si", 0.5, 1.0, 0.2267], ["Si", 0.6667, 0.3333, 0.2267], ["Si", 0.8333, 0.6667, 0.2267], ["Si", 0.8333, 0.1667, 0.2267], ["C", 0.1667, 0.6667, 0.2409], ["C", 0.3333, 0.0, 0.2409], ["C", 0.1667, 0.1667, 0.2409], ["C", 0.3333, 0.5, 0.2409], ["C", 0.5, 0.8333, 0.2409], ["C", 0.5, 0.3333, 0.2409], ["C", 0.6667, 0.6667, 0.2409], ["C", 0.8333, 0.0, 0.2409], ["C", 0.6667, 0.1667, 0.2409], ["C", 0.8333, 0.5, 0.2409], ["C", 0.0, 0.8333, 0.2409], ["C", 0.0, 0.3333, 0.2409], ["H", 0.1667, 0.6667, 0.265], ["H", 0.3333, 0.0, 0.265], ["H", 0.1667, 0.1667, 0.265], ["H", 0.3333, 0.5, 0.265], ["H", 0.5, 0.8333, 0.265], ["H", 0.5, 0.3333, 0.265], ["H", 0.6667, 0.6667, 0.265], ["H", 0.8333, 0.0, 0.265], ["H", 0.6667, 0.1667, 0.265], ["H", 0.8333, 0.5, 0.265], ["H", 0.0, 0.8333, 0.265], ["H", 0.0, 0.3333, 0.265], ["O", 0.011, 0.511, 0.9637], ["O", 0.4811, 0.86, 0.7393], ["O", 0.6756, 0.8498, 0.9603], ["O", 0.5061, 0.5044, 0.8682], ["O", 0.4291, 0.4459, 0.7644], ["O", 0.8071, 0.8177, 0.886], ["O", 0.3366, 0.6662, 0.9637], ["Si", 0.6958, 0.167, 0.8755], ["Er", 0.0065, 0.2367, 0.8728], ["O", 0.6613, 0.3182, 0.6553], ["Si", 0.3887, 0.441, 0.8957], ["Si", 0.4474, 0.3162, 0.7481], ["Si", 0.738, 0.5705, 0.7289], ["O", 0.0114, 0.9856, 0.9647], ["O", 0.0693, 0.0264, 0.864], ["O", 0.226, 0.3469, 0.8853], ["O", 0.7817, 0.0103, 0.7369], ["O", 0.7299, 0.2805, 0.8135], ["O", 0.0495, 0.8447, 0.7865], ["O", 0.8201, 0.6685, 0.6523], ["O", 0.3496, 0.8315, 0.7936], ["Si", 0.5678, 0.5943, 0.7794], ["O", 0.3442, 0.2412, 0.7192], ["Si", 0.6326, 0.0146, 0.7449], ["O", 0.4943, 0.4856, 0.9651], ["O", 0.1866, 0.633, 0.9156], ["O", 0.2577, 0.5974, 0.7594], ["Si", 0.0156, 0.847, 0.9495], ["Si", 0.0233, 0.9788, 0.7874], ["O", 0.7104, 0.6338, 0.7599], ["Si", 0.3054, 0.8768, 0.6763], ["O", 0.9556, 0.525, 0.836], ["O", 0.672, 0.8047, 0.6543], ["O", 0.8472, 0.1787, 0.9637], ["O", 0.6525, 0.0967, 0.9113], ["O", 0.139, 0.3034, 0.6527], ["O", 0.4148, 0.5857, 0.914], ["Si", 0.4891, 0.0055, 0.9259], ["O", 0.4571, 0.9577, 0.6558], ["Er", 0.694, 0.9356, 0.8213], ["Er", 0.8123, 0.5085, 0.8707], ["O", 0.1745, 0.8552, 0.653], ["O", 0.0051, 0.0262, 0.6536], ["O", 0.007, 0.4765, 0.7864], ["O", 0.4477, 0.3507, 0.9157], ["O", 0.3532, 0.198, 0.857], ["O", 0.2579, 0.9625, 0.8317], ["O", 0.3471, 0.1934, 0.9646], ["Si", 0.9528, 0.1227, 0.7379], ["O", 0.9943, 0.294, 0.8239], ["O", 0.8493, 0.3149, 0.8726], ["Si", 0.4575, 0.1602, 0.8768], ["O", 0.6296, 0.3377, 0.9617], ["O", 0.8732, 0.9466, 0.8017], ["O", 0.8883, 0.5762, 0.7261], ["Si", 0.3963, 0.7529, 0.7681], ["O", 0.009, 0.1406, 0.7019], ["Er", 0.1163, 0.7406, 0.8169], ["Si", 0.9865, 0.2296, 0.9418], ["O", 0.3347, 0.1689, 0.6549], ["O", 0.0084, 0.3605, 0.9193], ["O", 0.6048, 0.3974, 0.7287], ["O", 0.9854, 0.7502, 0.8584], ["Si", 0.4826, 0.3405, 0.9505], ["O", 0.042, 0.871, 0.9141], ["O", 0.9101, 0.5501, 0.912], ["Si", 0.1674, 0.5673, 0.6745], ["O", 0.5299, 0.5207, 0.6535], ["O", 0.6349, 0.0324, 0.7817], ["O", 0.9408, 0.1039, 0.9168], ["O", 0.0107, 0.2799, 0.7516], ["O", 0.8487, 0.1631, 0.654], ["Si", 0.9722, 0.8617, 0.8807], ["O", 0.3264, 0.5018, 0.8242], ["O", 0.5959, 0.5682, 0.8139], ["O", 0.3081, 0.624, 0.6521], ["Er", 0.1723, 0.3931, 0.791], ["O", 0.8675, 0.704, 0.9624], ["Si", 0.6764, 0.6612, 0.6671], ["O", 0.618, 0.2925, 0.8832], ["Er", 0.1883, 0.0781, 0.6919], ["O", 0.3917, 0.0575, 0.9069], ["O", 0.5283, 0.7231, 0.7804], ["O", 0.1528, 0.8389, 0.9641], ["Er", 0.494, 0.0942, 0.8043], ["O", 0.1539, 0.1205, 0.8086], ["Si", 0.4867, 0.5853, 0.8386], ["Si", 0.2041, 0.0738, 0.8401], ["O", 0.4568, 0.8424, 0.9169], ["O", 0.1155, 0.4464, 0.6993], ["Er", 0.537, 0.2119, 0.6936], ["O", 0.7573, 0.0544, 0.8646], ["O", 0.0263, 0.5234, 0.6528], ["O", 0.3279, 0.9947, 0.7011], ["O", 0.2289, 0.7214, 0.6933], ["Er", 0.0374, 0.5023, 0.7384], ["Si", 0.9036, 0.3798, 0.8154], ["Si", 0.0237, 0.5181, 0.9275], ["O", 0.1322, 0.3, 0.963], ["Er", 0.7191, 0.9142, 0.9135], ["O", 0.0409, 0.0479, 0.7527], ["Si", 0.992, 0.1685, 0.6668], ["Si", 0.3445, 0.6752, 0.9279], ["O", 0.5462, 0.7528, 0.8452], ["O", 0.6938, 0.6507, 0.7026], ["O", 0.4425, 0.2063, 0.7726], ["O", 0.4883, 0.0125, 0.9617], ["O", 0.5314, 0.0785, 0.8559], ["O", 0.6344, 0.138, 0.7241]]}, "definitions": "The barrier for holes is the channel's valence edge less the insulator's, and that for electrons is the insulator's conduction edge less the channel's. By our own rule, the glass's valence edge passes over one filled level for every 20 anions, which in oxides usually puts it 0.2 to 0.7 eV under the highest, and with nitrogen can put it further. Its conduction edge passes over up to as many empty levels that are spread over fewer than ten atoms.", "run_times": ["r²SCAN and HSE06 on the channel's crystal in our DFT code (8 atoms): 8 s on 16 vCPUs (Intel Xeon).", "melt, quench and vibrations of the glass with PET-MAD, 6 runs (114 atoms): 875 to 1,836 s each on 4 vCPUs (AMD EPYC, Intel Xeon).", "r²SCAN relaxation of the glass in our DFT code, 6 runs (114 atoms): 257 to 778 s each on 16 vCPUs (AMD EPYC, Intel Xeon).", "levels of the glass in our DFT code, once with HSE06 and twice with dielectric-dependent PBE0, 6 runs (114 atoms): 274 to 565 s each on 16 vCPUs (AMD EPYC).", "melt and quench of the insulator on the channel with PET-MAD, 10 runs (277 atoms): 993 to 1,587 s each on 16 vCPUs (AMD EPYC).", "r²SCAN relaxation of the stack in our DFT code, 10 runs (373 atoms): 217 to 837 s each on 16 vCPUs (AMD EPYC, Intel Xeon)."]}